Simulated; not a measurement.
{"property": "formation energy and charge levels of a defect in a 2D semiconductor or insulator", "host": "monolayer WS₂ (2H)", "formula": "WS2", "defect": "a vacancy on a site of W", "symbol": "v_W", "series": ["Atoms on a site of W, in monolayer WS₂, with what is put in changing", "Monolayers with a vacancy on the site of a cation, with the host changing", "v_W in monolayer WS₂, with the biaxial strain changing"], "method": "Plane-wave PAW DFT in our DFT code, on a free-standing monolayer that repeats only in its plane, with no symmetry and no vibrations. r²SCAN+rVV10 made 89 rough relaxations in a cell of 48 sites at one k-point, from different sites, remade bonds, random moves and net spins, and from the lowest neutral shapes among 120 relaxations in the learned potential PET-MAD and in another. r²SCAN+rVV10 relaxed the lowest few at each charge in the main cell of 108 sites at Γ, and HSE06, which has no dispersion here, relaxed the lowest few of those, and each charge's shape at the next. r²SCAN+rVV10 also tried HSE06's lowest. rev-vdW-DF2 relaxed only r²SCAN+rVV10's lowest, or failing that HSE06's. Each of these three functionals has its own lattice, which is held. Forces were brought under 0.025 eV/Å. The charges from −2 to +2 were tried. The screened hybrid is a single point on HSE06's structure. It is r²SCAN with a share of exact exchange that follows the sheet's calculated screening, from 7% at short range to 100% at long range. Spin–orbit coupling is only in the values that name it, which are single points with any moment along the normal. Each listed charge's lowest state in the main cell was tested by our DFT code's search for lower electronic states. A charged cell is corrected to a lone defect by our own form of the dielectric-slab correction (after Komsa and others, Phys. Rev. X 4, 031044), with r²SCAN+rVV10's static polarisabilities and the far atoms' potentials. The large cell has 243 sites.", "lab_check_and_known_error": "This kind missed its lab check for levels, sites and ionisation energies, and passed it for the type of doping. The levels were measured by tunnelling in Mo and W dichalcogenides on substrates, while these sheets are free, and are themselves uncertain by 0.1 to 0.35 eV. With spin–orbit shifts added, HSE06's one-electron levels missed 21 measured depths by 0.30 eV on average (14% of the gap, against a mark of 10%), mostly by being shallower, and ordered 87% of clearly different pairs rightly. Its charge transition levels missed 12 by 0.29 eV (15%), the screened hybrid's by 0.27 (14%), and both ordered only 55% rightly. HSE06 had the measured type of doping in 24 of 26 cases, and the site, shape or spin in 10 of 14, some of them measured on thicker crystals, and two hosts' ionisation energies missed by 3% on average. Before doubtful measurements were set aside those were 25 of 29, 10 of 15 and, for three hosts, 6%. No formation energy was checked against a measurement. In r²SCAN+rVV10, and mostly in Mo and W dichalcogenides, a cell about twice as large moved formation energies and levels by 0.02 eV on average (under 1% of the mean energy or gap), though a shallow carrier's can move by 0.2. In that functional VASP repeated 49 formation energies to 0.02 eV on average (0.7% of their mean size), and 99 levels to under 0.01 eV (0.3% of the gap). In 59 cases from across this kind, a search with three times the starts found an HSE06 state that was over 0.1 eV lower (4% of a typical gap) at 10 of 195 charges, by up to 0.85 eV, though at none in a Mo or W dichalcogenide.", "definitions": "A defect counts as named while its guests stay near their sites and no other atom leaves its own by most of a bond. Other defects of the same atoms, such as swaps, weren't searched in full. Charge transition levels are thermodynamic, between the lowest shapes and spins found at each charge, and include the weakly screened energy of charging a sheet in vacuum. Of the band gaps, only the screened hybrid's and G₀W₀'s have that energy too, so a level just beyond another method's edge (a negative depth) can be inside a free sheet's gap. The screened hybrid's depths can be a few tenths of an eV too large, as its gap is mostly wider than G₀W₀'s and lacks spin–orbit coupling. A substrate or a dielectric would narrow the gap, and make donors and acceptors shallower. A carrier spreads over the cell if its mean weight on the outer half of the atoms is over 60% of that on all. A charge that is only such a carrier isn't counted, and a method that doesn't hold a charge has no value for its levels. A defect that is positive at mid-gap acts as a donor, and one that is negative as an acceptor, while a neutral one may still be a deep trap. There two charges are given where a level lies within 0.1 eV, and a neutral defect's spread carrier counts as given up. The screening length is 2π times the in-plane polarisability. One-electron levels are Kohn–Sham eigenvalues above that method's valence band, aligned by the far atoms with no charge correction. They're among the ten bands on either side of the last filled one, less those that spread over the cell. Without spin or spin–orbit coupling each holds two electrons. HSE06's solid reservoirs have r²SCAN+rVV10's cells, which are scaled to its own minimum unless they hold layers, chains or molecules. In a limit that is rich in one of the host's elements, the monolayer sets the other's, and no further compound is considered. A method in which the monolayer is unstable against its elements has no such limits. Heights count from the bent sheet, and nearest atoms are in Å from the defect's middle, with z along the normal. Moments are Hirshfeld's. A small v is a vacancy.", "notes": ["v_W(-2) has another spin within 0.05 eV in HSE06, so its spin is undecided.", "In r²SCAN+rVV10 the level to the charge +2 lies well inside the valence band, and isn't listed.", "In HSE06 the charge -2 is stable over less than 0.15 eV, which is within the method's error."], "host_values": {"lattice_constants_Å": {"HSE06": [3.159], "r²SCAN+rVV10": [3.17], "rev-vdW-DF2": [3.173]}, "bonds_in_HSE06_Å": {"W–S": [2.4]}, "band_gap_eV": {"HSE06": 2.36, "screened hybrid": 2.93, "r²SCAN+rVV10": 1.97, "rev-vdW-DF2": 1.86, "r²SCAN+rVV10 with spin–orbit coupling": 1.71, "G₀W₀ from r²SCAN, on HSE06's structure": 2.7}, "valence_band_from_the_vacuum_eV": {"HSE06": -6.11, "screened hybrid": -6.43, "r²SCAN+rVV10": -5.95, "rev-vdW-DF2": -5.93, "r²SCAN+rVV10 with spin–orbit coupling": -5.72}, "static_screening_length_in_r²SCAN+rVV10_Å": 37.7, "formation_energy_eV_per_formula_unit": {"HSE06": -2.74, "r²SCAN+rVV10": -2.55, "rev-vdW-DF2": -2.49}}, "formation_energy_when_neutral_eV": {"caution": "Some of these results are doubtful; see the notes after them.", "from bcc W": {"HSE06": 7.45, "r²SCAN+rVV10": 6.78, "rev-vdW-DF2": 6.47, "r²SCAN+rVV10 in the large cell": 6.85}, "W-rich": {"HSE06": 7.45, "r²SCAN+rVV10": 6.78, "rev-vdW-DF2": 6.47}, "S-rich": {"HSE06": 4.71, "r²SCAN+rVV10": 4.23, "rev-vdW-DF2": 3.98}, "notes_on_the_results": {"caution": ["The defect overlaps its images, so this value depends on the cell's size. In r²SCAN+rVV10 it moves by +0.13 eV from Γ to the zone's boundary."]}}, "charge_with_the_Fermi_level_at_mid_gap": {"HSE06": "0 or -1", "screened hybrid": "0", "r²SCAN+rVV10": "0", "rev-vdW-DF2": "0"}, "charges_stable_within_the_gap": {"HSE06": [0, -1, -2], "screened hybrid": [1, 0, -1, -2]}, "charge_transition_levels": [{"transition": "(+1/0)", "from_the_vacuum_eV": {"HSE06": -6.16, "screened hybrid": -6.16, "r²SCAN+rVV10": -6.12, "rev-vdW-DF2": -6.14, "r²SCAN+rVV10 with spin–orbit coupling": -6.1, "r²SCAN+rVV10 in the large cell": -6.13}, "above_the_valence_band_eV": {"HSE06": -0.04, "screened hybrid": 0.27, "r²SCAN+rVV10": -0.17, "rev-vdW-DF2": -0.21, "r²SCAN+rVV10 with spin–orbit coupling": -0.38, "r²SCAN+rVV10 in the large cell": -0.18}, "below_the_conduction_band_eV": {"HSE06": 2.41, "screened hybrid": 2.66, "r²SCAN+rVV10": 2.14, "rev-vdW-DF2": 2.07, "r²SCAN+rVV10 with spin–orbit coupling": 2.09, "r²SCAN+rVV10 in the large cell": 2.16}}, {"transition": "(0/-1)", "from_the_vacuum_eV": {"HSE06": -4.84, "screened hybrid": -4.85, "r²SCAN+rVV10": -4.83, "rev-vdW-DF2": -4.85, "r²SCAN+rVV10 with spin–orbit coupling": -4.84, "r²SCAN+rVV10 in the large cell": -4.87}, "above_the_valence_band_eV": {"HSE06": 1.28, "screened hybrid": 1.58, "r²SCAN+rVV10": 1.12, "rev-vdW-DF2": 1.08, "r²SCAN+rVV10 with spin–orbit coupling": 0.89, "r²SCAN+rVV10 in the large cell": 1.08}, "below_the_conduction_band_eV": {"HSE06": 1.09, "screened hybrid": 1.35, "r²SCAN+rVV10": 0.85, "rev-vdW-DF2": 0.78, "r²SCAN+rVV10 with spin–orbit coupling": 0.82, "r²SCAN+rVV10 in the large cell": 0.89}}, {"transition": "(-1/-2)", "from_the_vacuum_eV": {"HSE06": -3.8, "screened hybrid": -3.82, "r²SCAN+rVV10": -3.83, "rev-vdW-DF2": -3.85, "r²SCAN+rVV10 with spin–orbit coupling": -3.8, "r²SCAN+rVV10 in the large cell": -3.88}, "above_the_valence_band_eV": {"HSE06": 2.31, "screened hybrid": 2.61, "r²SCAN+rVV10": 2.12, "rev-vdW-DF2": 2.08, "r²SCAN+rVV10 with spin–orbit coupling": 1.92, "r²SCAN+rVV10 in the large cell": 2.07}, "below_the_conduction_band_eV": {"HSE06": 0.05, "screened hybrid": 0.32, "r²SCAN+rVV10": -0.15, "rev-vdW-DF2": -0.22, "r²SCAN+rVV10 with spin–orbit coupling": -0.21, "r²SCAN+rVV10 in the large cell": -0.09}}], "agreement_of_the_methods": "HSE06, r²SCAN+rVV10 and rev-vdW-DF2 agree on the sign of the formation energy from the elements, and span 0.98 eV, or 13% of the largest. HSE06, screened hybrid, r²SCAN+rVV10 and rev-vdW-DF2 agree on its charge at mid-gap, though a level lies close to there. From the vacuum, the 4 functionals' (+1/0) levels span 0.04 eV, or 2% of HSE06's gap. From the vacuum, the 4 functionals' (0/-1) levels span 0.02 eV, or 1% of HSE06's gap. From the vacuum, the 4 functionals' (-1/-2) levels span 0.05 eV, or 2% of HSE06's gap.", "states": [{"charge": 1, "method": "HSE06", "net_spin_μB": 1, "structure": "A site of W is empty, and around it S–S is 2.93, 3.10 (×2), 3.21 (×2), 3.24 (×2) and 3.34 (×2) Å, against 3.12 and 3.16 Å in the perfect sheet.", "largest_moments_μB": ["S 0.41", "S 0.39", "S 0.06", "S 0.06", "S 0.05", "S 0.05"], "one_electron_levels_in_the_gap_eV": {"HSE06": ["0.90 (×2): up, empty, 61% on W, 39% on S", "1.45: up, empty, 56% on W, 44% on S", "0.04: down, filled, 93% on S, 7% on W", "0.66: down, empty, 94% on S, 6% on W", "0.84: down, empty, 58% on W, 42% on S", "1.02: down, empty, 59% on W, 41% on S", "1.49: down, empty, 54% on W, 46% on S"], "r²SCAN+rVV10 with spin–orbit coupling": ["0.05: empty", "0.28: empty", "0.32: empty", "0.47: empty", "0.53: empty", "0.80: empty", "0.85: empty"]}, "charge_correction_eV": 0.73, "nearest_atoms": ["S 1.57 -0.90 -1.46", "S 1.58 -0.91 1.47", "S 0.02 1.91 1.55", "S 0.02 1.91 -1.55", "S -1.66 -0.98 1.56", "S -1.66 -0.98 -1.55", "W -1.52 2.79 0.00", "W -3.18 -0.08 0.00", "W -1.66 -2.74 0.00", "W 1.55 2.81 0.00", "W 1.64 -2.76 0.01", "W 3.22 -0.04 0.00"], "next_states_found": [{"higher_by_eV": {"HSE06": 0.22}, "net_spin_μB": 3, "structure": "A site of W is empty, and around it S–S is 2.96 (×2), 3.01, 3.13 (×2) and 3.21 (×4) Å, against 3.12 and 3.16 Å in the perfect sheet."}]}, {"charge": 0, "method": "HSE06", "net_spin_μB": 0, "structure": "A site of W is empty, and around it S–S is 3.12 (×3), 3.32 (×4) and 3.34 (×2) Å, against 3.12 and 3.16 Å in the perfect sheet.", "one_electron_levels_in_the_gap_eV": {"HSE06": ["0.09 (×2): filled, 93% on S, 7% on W", "1.13 (×2): empty, 59% on W, 41% on S", "1.75: empty, 54% on W, 46% on S"], "r²SCAN+rVV10 with spin–orbit coupling": ["0.50 (×2): empty", "0.67 (×2): empty", "1.07 (×2): empty"]}, "nearest_atoms": ["S 0.00 1.91 -1.54", "S 1.66 -0.96 1.55", "S -1.66 -0.96 1.56", "S 1.67 -0.96 -1.56", "S -1.67 -0.96 -1.56", "S 0.00 1.93 1.58", "W 1.53 2.79 0.01", "W -1.65 -2.72 -0.01", "W 1.65 -2.72 -0.01", "W -3.18 -0.07 0.00", "W -1.53 2.79 0.01", "W 3.18 -0.07 0.00"], "next_states_found": [{"higher_by_eV": {"HSE06": 0.3}, "net_spin_μB": 2, "structure": "A site of W is empty, and around it S–S is 3.00 (×2), 3.08 (×2), 3.14 and 3.31 (×4) Å, against 3.12 and 3.16 Å in the perfect sheet."}]}, {"charge": -1, "method": "HSE06", "net_spin_μB": 1, "structure": "A site of W is empty, and around it S–S is 3.09 (×2), 3.13, 3.28 (×2) and 3.34 (×4) Å, against 3.12 and 3.16 Å in the perfect sheet.", "largest_moments_μB": ["W 0.26", "W 0.26", "W 0.13", "W 0.12"], "one_electron_levels_in_the_gap_eV": {"HSE06": ["0.19: up, filled, 93% on S, 7% on W", "0.34: up, filled, 94% on S, 6% on W", "0.70: up, filled, 58% on W, 42% on S", "1.37: up, empty, 57% on W, 43% on S", "1.78: up, empty, 54% on W, 46% on S", "0.27: down, filled, 93% on S, 7% on W", "0.33: down, filled, 94% on S, 6% on W", "1.41: down, empty, 58% on W, 42% on S", "1.45: down, empty, 61% on W, 39% on S", "2.03: down, empty, 57% on W, 43% on S"], "r²SCAN+rVV10 with spin–orbit coupling": ["0.11: filled", "0.18: filled", "0.22 (×2): filled", "0.48: filled", "0.79: empty", "0.82: empty", "0.94: empty", "1.16: empty", "1.34: empty"]}, "charge_correction_eV": 0.83, "nearest_atoms": ["S 0.00 1.89 -1.54", "S 1.64 -0.95 1.54", "S 1.64 -0.95 -1.55", "S 0.00 1.90 1.55", "S -1.70 -0.98 1.56", "S -1.71 -0.99 -1.57", "W -1.50 2.79 0.00", "W 1.66 -2.69 0.00", "W 3.18 -0.02 0.00", "W 1.57 2.77 0.00", "W -3.20 -0.08 0.00", "W -1.67 -2.73 0.00"], "next_states_found": [{"higher_by_eV": {"HSE06": 0.27}, "net_spin_μB": 3, "structure": "A site of W is empty, and around it S–S is 2.91, 3.09 (×2), 3.15 (×4) and 3.35 (×2) Å, against 3.12 and 3.16 Å in the perfect sheet."}]}, {"charge": -2, "method": "HSE06", "net_spin_μB": 2, "structure": "A site of W is empty, and around it S–S is 3.09 (×3) and 3.33 (×6) Å, against 3.12 and 3.16 Å in the perfect sheet.", "largest_moments_μB": ["W 0.24", "W 0.24", "W 0.24", "W 0.24", "W 0.24", "W 0.24"], "one_electron_levels_in_the_gap_eV": {"HSE06": ["0.43 (×2): up, filled, 93% on S, 7% on W", "0.98 (×2): up, filled, 57% on W, 43% on S", "1.79: up, empty, 53% on W, 47% on S", "0.52 (×2): down, filled, 93% on S, 7% on W", "1.74 (×2): down, empty, 60% on W, 40% on S", "2.27: down, empty, 62% on W, 38% on S"], "r²SCAN+rVV10 with spin–orbit coupling": ["0.32 (×2): filled", "0.41 (×2): filled", "0.65: filled", "0.82: filled", "1.05: empty", "1.19: empty", "1.24: empty", "1.58: empty"]}, "charge_correction_eV": 3.25, "nearest_atoms": ["S 0.00 1.92 -1.54", "S 1.67 -0.96 1.54", "S -1.66 -0.96 1.54", "S 1.67 -0.96 -1.55", "S -1.67 -0.97 -1.55", "S 0.00 1.93 1.55", "W -3.19 -0.07 0.00", "W -1.53 2.80 0.00", "W 1.65 -2.73 0.00", "W 3.19 -0.07 0.00", "W 1.54 2.80 0.00", "W -1.65 -2.73 0.00"], "next_states_found": [{"higher_by_eV": {"HSE06": 0.01}, "net_spin_μB": 0, "structure": "A site of W is empty, and around it S–S is 3.07, 3.10 (×2), 3.30 (×4) and 3.36 (×2) Å, against 3.12 and 3.16 Å in the perfect sheet. Its moments are opposed (a broken-symmetry state), so this isn't a true gap between multiplets."}]}], "lowest_neutral_shapes_of_the_search": [{"method": "r²SCAN+rVV10, roughly, in the small cell", "above_the_lowest_eV": 0.0, "net_spin_μB": 0, "structure": "A site of W is empty, and around it S–S is 3.11, 3.14 (×2), 3.27 (×4) and 3.30 (×2) Å, against 3.13 and 3.17 Å in the perfect sheet."}, {"method": "r²SCAN+rVV10, roughly, in the small cell", "above_the_lowest_eV": 0.32, "net_spin_μB": 0, "structure": "One S lies 0.07 Å along the normal and 0.97 Å sideways from a site of W, with 1 S at 2.05 Å and 2 W at 2.42 and 2.44 Å. From it, that site's other neighbours are 4 S at 2.99 (×3) and 3.01 Å. A site of S is empty, and around it W–W is 3.12 Å, against 3.17 Å in the perfect sheet. Those two sites are 2.41 Å apart."}, {"method": "r²SCAN+rVV10, roughly, in the small cell", "above_the_lowest_eV": 0.54, "net_spin_μB": 0, "structure": "A site of W is empty, and around it S–S is 2.05, 2.95 (×2), 2.99 (×2), 3.08, 3.10, 3.35 and 3.37 Å, against 3.13 and 3.17 Å in the perfect sheet. Of the host's atoms, these have drawn together: S–S from 3.13 to 2.05 Å."}, {"method": "r²SCAN+rVV10, roughly, in the small cell", "above_the_lowest_eV": 1.78, "net_spin_μB": 0, "structure": "One S lies 1.52 Å along the normal and 0.10 Å sideways from a site of W, with 2 S at 2.06 and 2.08 Å. From it, that site's other neighbours are 3 S at 3.23, 3.54 and 3.57 Å. A site of S is empty, and around it W–W is 3.16 Å, against 3.17 Å in the perfect sheet. Those two sites are 2.41 Å apart."}], "run_times": ["r²SCAN+rVV10 single point in our DFT code (48 atoms): 13 s on 4 vCPUs (AMD EPYC).", "r²SCAN+rVV10 rough relaxations of the search, up to eight in turn, in our DFT code, 21 runs (47 atoms): 16 to 617 s each on 4 vCPUs (AMD EPYC, Intel Xeon).", "relaxations with a learned potential, and not DFT (47 atoms): 6 s on one shared H100.", "relaxations with the learned potential PET-MAD, and not DFT (47 atoms): 178 s on 16 vCPUs (AMD EPYC).", "r²SCAN+rVV10 single point in our DFT code, 6 runs (107 to 108 atoms): 21 to 49 s each on 16 vCPUs (AMD EPYC).", "r²SCAN+rVV10 relaxation in our DFT code, 14 runs (107 atoms): 34 to 98 s each on 16 vCPUs (AMD EPYC).", "HSE06 single point in our DFT code (108 atoms): 15 s on one H200.", "HSE06 relaxation in our DFT code, 2 runs (107 atoms): 20 to 21 s each on one H100.", "HSE06 relaxation in our DFT code, 10 runs (107 atoms): 13 to 23 s each on one H200.", "HSE06 search for a lower electronic state in our DFT code, 4 runs (107 atoms): 23 to 39 s each on one H200.", "r²SCAN+rVV10 search for a lower electronic state in our DFT code, 5 runs (107 atoms): 90 to 577 s each on 16 vCPUs (AMD EPYC).", "screened hybrid single point in our DFT code (108 atoms): 20 s on one H200.", "screened hybrid single point with a search for a lower electronic state in our DFT code, 4 runs (107 atoms): 29 to 66 s each on one H200.", "rev-vdW-DF2 single point in our DFT code (108 atoms): 19 s on 16 vCPUs (AMD EPYC).", "rev-vdW-DF2 relaxation with a search for a lower electronic state in our DFT code, 4 runs (107 atoms): 38 to 113 s each on 16 vCPUs (AMD EPYC).", "r²SCAN+rVV10 spin–orbit single point in our DFT code (108 atoms): 9 s on one H200.", "r²SCAN+rVV10 spin–orbit single point with a search for a lower electronic state in our DFT code, 4 runs (107 atoms): 17 to 108 s each on one H200.", "r²SCAN+rVV10 single point in our DFT code (243 atoms): 12 s on one H100.", "r²SCAN+rVV10 relaxation in our DFT code, 2 runs (242 atoms): 18 to 25 s each on one H200.", "r²SCAN+rVV10 relaxation in our DFT code (242 atoms): 61 s on 32 vCPUs (AMD EPYC).", "r²SCAN+rVV10 relaxation in our DFT code (242 atoms): 25 s on one H100."]}